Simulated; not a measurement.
{"formula": "Co4As3S5", "space_group": "R3", "property": "magnetic ground state among collinear orders", "method": {"name": "r²SCAN", "program": "dft", "known_error": "On metals of V to Ni other than oxides and halides in our tests, it told rightly whether a magnet has a net moment or is an antiferromagnet in 82 of 96, made strong magnets' net moments 14% too large on average, and gave moments to 13 of 22 that have no magnetic order. Its competing phases and elements may have used any of our builds. Put on one zero, their energies agreed within 0.13 meV per atom in nine of ten, but about one magnetic run in fifty ended in another state."}, "notes": ["The moments are spins alone, and a site's is that within a sphere whose radius is about 0.4 of its atom's shortest bond.", "A label such as Co2 counts that element's sites, in the structure's order.", "The polarisation is averaged over about 0.1 eV.", "r²SCAN can give a metal moments that are too large, or that the real one lacks, and can choose the wrong order."], "caution": "Some of these results are doubtful; see the notes after them.", "structure": {"cell": {"a": 7.859, "c": 9.588}, "sites": [["Co", "3a", 0, 0, 0], ["Co", "9b", 0.0007, 0.5067, 0.992], ["As", "9b", 0.0074, 0.2519, 0.8672], ["S", "3a", 0, 0, 0.3781], ["S", "3a", 0, 0, 0.6058], ["S", "9b", 0.0909, 0.6772, 0.7876]], "relaxed_in": "r²SCAN", "starting_structure": "a calculated one, made by putting other elements into a structure from the Materials Project or the Crystallography Open Database and relaxing it with the learned potential PET-OMat"}, "values": {"magnetic_order": "ferromagnetic", "kind_of_order_is_decided_in_this_method": true, "net_moment_μB_per_formula_unit": 1.0, "magnetisation_T": 0.068, "site_moments_μB": {"Co2": 0.42, "As": -0.03}, "spin_polarisation_at_fermi_level_percent": 100, "whole_band_gap_of_the_insulating_spin_eV": 1.38, "list_of_orders": [{"order": "parallel spins", "energy_meV_per_magnetic_atom": 0}, {"order": "spins opposed in all of the Co2–Co2 pairs at 3.87 Å and all at 5.55 Å", "energy_meV_per_magnetic_atom": 7.9}, {"order": "spins opposed in 1/3 of the Co2–Co2 pairs at 3.87 Å and 1/3 at 5.55 Å", "energy_meV_per_magnetic_atom": 10.1}, {"order": "spins opposed in 2/3 of the Co2–Co2 pairs at 3.87 Å and 2/3 at 5.55 Å", "energy_meV_per_magnetic_atom": 11.8}]}, "ground_state": {"method": "r²SCAN", "program": "dft", "energy_above_hull_meV_per_atom": 40}, "notes_on_the_results": {"notes": ["By their coarse meshes of k-points, the list's energies can be several meV off.", "This is the lowest state found from 15 collinear starts. The list's distances and energies, per magnetic atom, are from rougher runs with fewer k-points, on the structure relaxed from parallel spins. With the two compared states relaxed and with the full k-points, the best other state (spins opposed in none of the pairs at 3.87 Å and 1/3 at 5.55 Å) lies 5.6 meV per magnetic atom higher. The list leaves out the state without moments, which lies at +38. The atoms that count as magnetic here are 3/4 of the Co.", "It is a half-metal, with its gap in the minority spin."]}}